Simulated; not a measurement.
{"material": "amorphous Ga₀.₇Hf₀.₃O₁.₆₅ on Si₃Ge", "family": "amorphous insulators on silicon, germanium and other cubic channels", "design": {"channel": "Si3Ge", "host": "Ga", "guest": "Hf", "share": 0.3, "nitrogen": 0}, "what": "one periodic stack of amorphous Ga₀.₇Hf₀.₃O₁.₆₅ and Si₃Ge(001), with two interfaces", "formula": "Ga34Hf15Ge24O97Si64", "method": "A stack is periodic, with two abrupt interfaces on Si₃Ge(001), and has no native oxide, interlayer, hydrogen or fixed charge. The insulator has just enough extra anions to take the electrons of the faces' cut bonds. The channel is an unstrained, ordered cell of eight atoms, and not a random alloy. The insulator was melted and quenched between the faces by the learned potential PET-MAD, with every mass set to 25 u, under restraints that keep the channel whole, its back bonds free of anions, the anions apart and the film unpolarised. Then r²SCAN relaxed it for up to about eight steps at one k-point, with the channel's inner planes held, and lined up the two sides by the potentials at their atoms. The insulator's edges are medians over 6 cells of the glass alone, which PET-MAD quenched and r²SCAN relaxed. They are from PBE0 with 1/ε∞ of exact exchange, in one snapshot of PET-MAD's zero-point and 300 K vibrations. The channel's edges are HSE06's at r²SCAN's lattice, with the valence edge raised as spin–orbit coupling raises r²SCAN's. The code is our DFT code, but for the channel's lattice and spin–orbit shift and the glass's ε∞, which are VASP's.", "check_against_measurements": {"summary": "This method failed its check, against internal photoemission from one group on 12 channels and photoemission from seven groups on silicon. Between channels, a change in the insulator's conduction edge over the channel's valence edge was 0.68 eV off (root mean square), where 0.5 was allowed and predicting no change gives 0.70. A change of insulator was 0.69 eV off for electrons, against 0.64, and 0.87 for holes, against 0.92. Without silica, both were about twice as far off as predicting no change. Against internal photoemission, the conduction edges of insulators other than silica lay 0.5 eV too low on silicon, on average, and 0.5 eV too high on germanium. Barriers for holes were 0.7 eV too high on average, and Al₂O₃'s and HfO₂'s on silicon 0.9 to 2.3 eV too high. Nine of the alloy channels weren't compared, SiGe among them. The channel's gap, which the barrier for electrons subtracts, is unchecked, as are the density, the permittivity and the bonds.", "properties": {}}, "caveats": ["The potential feels no long-range field, and it sets where the ions near the interface end up, and so the interface's dipole. Melting eight pairs again in r²SCAN moved their mean barriers by up to 0.7 eV, and the standard errors leave that out.", "A stack has a gap if r²SCAN gives it over 0.3 eV at its one k-point. The others are averaged in, and the mean is unsound if they are the majority.", "By our own rule, a cell is partly crystallised if its cations' strongest Bragg peak is over half a perfect crystal's. Glassy ones have 0.15 to 0.4 of it, and some lie between.", "The hybrid's gaps of these glasses can miss those of real films by about 2 eV either way. Silica's is 9.9 eV against a measured 8.9 (Afanas'ev and Stesmans, 2000)."], "this_stack": {"electron_barrier_ev": 0.813, "hole_barrier_ev": 3.556, "r2scan_gap_at_one_k_point_ev": 0.053}, "mean_of_all_stacks": {"electron_barrier_ev": 0.221, "hole_barrier_ev": 4.148, "percent_with_a_gap": 50.0}, "partly_crystallised": false, "strongest_bragg_peak_of_the_cations": 0.294, "mean_atom_of_the_channel_faces": {"bonds_to_insulator_anions": 2.062, "bonds_to_insulator_cations": 0.062, "bonds_along_the_face": 0.0, "share_with_under_four_bonds": 0.0}, "largest_force_left_ev_angstrom": 0.148, "quench_ps": 14.1, "structure_from_learned_potential": {"lattice_angstrom": [[10.99, 0.0, 0.0], [0.0, 10.99, 0.0], [0.0, 0.0, 31.542]], "sites_fractional": [["Si", 0.9959, 0.9785, 0.4368], ["Si", 0.2837, 0.2775, 0.4363], ["Si", 0.0115, 0.5197, 0.437], ["Si", 0.2205, 0.7224, 0.4413], ["Si", 0.5077, 0.026, 0.4301], ["Si", 0.7195, 0.2174, 0.4425], ["Si", 0.4856, 0.4833, 0.4395], ["Si", 0.7942, 0.7716, 0.441], ["Ge", 0.1227, 0.372, 0.3964], ["Si", 0.3793, 0.1404, 0.3875], ["Ge", 0.1274, 0.8667, 0.3922], ["Si", 0.3766, 0.6274, 0.3975], ["Ge", 0.6271, 0.3712, 0.3965], ["Si", 0.8772, 0.1251, 0.3981], ["Ge", 0.6277, 0.8674, 0.3984], ["Si", 0.8827, 0.6328, 0.3916], ["Si", 0.9972, 0.2483, 0.3513], ["Ge", 0.2519, 0.0018, 0.3488], ["Si", 0.0021, 0.7505, 0.3465], ["Ge", 0.2505, 0.5019, 0.3507], ["Si", 0.5072, 0.2576, 0.3465], ["Ge", 0.7512, 0.9996, 0.3512], ["Si", 0.4996, 0.749, 0.3515], ["Ge", 0.7521, 0.5017, 0.3507], ["Si", 0.1236, 0.1264, 0.3049], ["Si", 0.3764, 0.3736, 0.3049], ["Si", 0.1236, 0.6264, 0.3049], ["Si", 0.3764, 0.8736, 0.3049], ["Si", 0.6236, 0.1264, 0.3049], ["Si", 0.8764, 0.3736, 0.3049], ["Si", 0.6236, 0.6264, 0.3049], ["Si", 0.8764, 0.8736, 0.3049], ["Si", 0.9986, 0.0014, 0.2623], ["Si", 0.2514, 0.2486, 0.2623], ["Si", 0.9986, 0.5014, 0.2623], ["Si", 0.2514, 0.7486, 0.2623], ["Si", 0.4986, 0.0014, 0.2623], ["Si", 0.7514, 0.2486, 0.2623], ["Si", 0.4986, 0.5014, 0.2623], ["Si", 0.7514, 0.7486, 0.2623], ["Ge", 0.1236, 0.3736, 0.2187], ["Si", 0.3764, 0.1264, 0.2187], ["Ge", 0.1236, 0.8736, 0.2187], ["Si", 0.3764, 0.6264, 0.2187], ["Ge", 0.6236, 0.3736, 0.2187], ["Si", 0.8764, 0.1264, 0.2187], ["Ge", 0.6236, 0.8736, 0.2187], ["Si", 0.8764, 0.6264, 0.2187], ["Si", 0.9986, 0.2486, 0.1742], ["Ge", 0.2514, 0.0014, 0.1742], ["Si", 0.9986, 0.7486, 0.1742], ["Ge", 0.2514, 0.5014, 0.1742], ["Si", 0.4986, 0.2486, 0.1742], ["Ge", 0.7514, 0.0014, 0.1742], ["Si", 0.4986, 0.7486, 0.1742], ["Ge", 0.7514, 0.5014, 0.1742], ["Si", 0.1236, 0.1264, 0.1307], ["Si", 0.3764, 0.3736, 0.1307], ["Si", 0.1236, 0.6264, 0.1307], ["Si", 0.3764, 0.8736, 0.1307], ["Si", 0.6236, 0.1264, 0.1307], ["Si", 0.8764, 0.3736, 0.1307], ["Si", 0.6236, 0.6264, 0.1307], ["Si", 0.8764, 0.8736, 0.1307], ["Si", 0.0008, 0.0026, 0.086], ["Si", 0.2508, 0.2489, 0.0884], ["Si", 1.0, 0.497, 0.092], ["Si", 0.2534, 0.7494, 0.0857], ["Si", 0.5022, 0.9981, 0.0905], ["Si", 0.7544, 0.2523, 0.0855], ["Si", 0.4959, 0.5031, 0.0851], ["Si", 0.7485, 0.7523, 0.0894], ["Ge", 0.0985, 0.3526, 0.0482], ["Si", 0.3845, 0.1242, 0.0489], ["Ge", 0.1202, 0.871, 0.0411], ["Si", 0.3806, 0.6336, 0.0386], ["Ge", 0.6178, 0.3687, 0.0408], ["Si", 0.8911, 0.1382, 0.0418], ["Ge", 0.6281, 0.8808, 0.0459], ["Si", 0.8758, 0.6211, 0.0521], ["Si", 0.9823, 0.2132, 0.9769], ["Ge", 0.2801, 0.9856, 0.0022], ["Si", 0.0003, 0.7202, 0.0046], ["Ge", 0.2087, 0.5105, 0.0094], ["Si", 0.5189, 0.2142, 0.9994], ["Ge", 0.7507, 0.0119, 0.0], ["Si", 0.5178, 0.767, 0.994], ["Ge", 0.7369, 0.5258, 0.0029], ["O", 0.556, 0.0577, 0.5562], ["Ga", 0.7506, 0.863, 0.651], ["Ga", 0.1862, 0.5027, 0.9111], ["O", 0.1303, 0.2253, 0.9778], ["Ga", 0.8783, 0.6003, 0.5151], ["Ga", 0.7388, 0.1021, 0.7874], ["Ga", 0.1573, 0.34, 0.7148], ["O", 0.2173, 0.8099, 0.7257], ["O", 0.3714, 0.0289, 0.7338], ["O", 0.2177, 0.2381, 0.6715], ["O", 0.9074, 0.3358, 0.9672], ["O", 0.4317, 0.2638, 0.9629], ["Hf", 0.8241, 0.3239, 0.6535], ["O", 0.3083, 0.6952, 0.8007], ["O", 0.9684, 0.8558, 0.7813], ["O", 0.8101, 0.2353, 0.5963], ["Ga", 0.5016, 0.0132, 0.6112], ["O", 0.8072, 0.5869, 0.7172], ["Hf", 0.7401, 0.7336, 0.9343], ["O", 0.1922, 0.9242, 0.6563], ["O", 0.7165, 0.4354, 0.8755], ["Hf", 0.4466, 0.5649, 0.779], ["Ga", 0.4935, 0.0814, 0.8431], ["Ga", 0.5503, 0.3995, 0.6109], ["O", 0.8225, 0.0555, 0.545], ["O", 0.1681, 0.1852, 0.8832], ["Ga", 0.9126, 0.0843, 0.5912], ["Ga", 0.7088, 0.6182, 0.6093], ["Ga", 0.3741, 0.1903, 0.7559], ["Hf", 0.1355, 0.753, 0.7798], ["O", 0.9353, 0.4585, 0.6545], ["O", 0.0973, 0.668, 0.6405], ["O", 0.1743, 0.9064, 0.8153], ["O", 0.5117, 0.5526, 0.7146], ["O", 0.8984, 0.7773, 0.9717], ["O", 0.1202, 0.6155, 0.4518], ["Ga", 0.9802, 0.527, 0.7044], ["O", 0.8331, 0.7396, 0.615], ["O", 0.939, 0.4841, 0.4797], ["O", 0.0998, 0.6219, 0.9879], ["O", 0.5411, 0.5868, 0.5829], ["O", 0.5545, 0.2357, 0.6346], ["Ga", 0.9569, 0.3433, 0.7906], ["Hf", 0.2342, 0.3089, 0.8274], ["O", 0.0749, 0.8832, 0.9237], ["O", 0.1456, 0.3907, 0.6009], ["O", 0.3509, 0.6751, 0.6571], ["O", 0.4847, 0.0682, 0.8994], ["O", 0.8887, 0.9719, 0.6343], ["Ga", 0.6694, 0.4903, 0.7225], ["O", 0.2897, 0.0491, 0.9504], ["O", 0.7842, 0.7152, 0.7949], ["O", 0.4111, 0.9883, 0.4688], ["Hf", 0.9283, 0.0437, 0.695], ["Hf", 0.7125, 0.5711, 0.8273], ["Ga", 0.1679, 0.7206, 0.5371], ["O", 0.9806, 0.2063, 0.6601], ["O", 0.226, 0.2647, 0.7598], ["O", 0.0144, 0.4918, 0.8995], ["O", 0.8784, 0.2692, 0.8816], ["O", 0.2996, 0.9995, 0.5375], ["O", 0.6333, 0.1681, 0.8329], ["O", 0.5035, 0.7838, 0.7351], ["Ga", 0.2335, 0.9756, 0.7099], ["Ga", 0.7381, 0.2892, 0.8479], ["Ga", 0.6112, 0.5075, 0.5327], ["O", 0.7654, 0.6872, 0.8748], ["Hf", 0.8455, 0.8474, 0.8387], ["O", 0.0446, 0.7101, 0.8404], ["O", 0.174, 0.4901, 0.6892], ["O", 0.2406, 0.777, 0.4893], ["O", 0.7478, 0.2603, 0.4907], ["Ga", 0.4324, 0.7208, 0.5752], ["O", 0.4788, 0.9314, 0.8125], ["O", 0.8094, 0.8861, 0.9048], ["O", 0.0192, 0.657, 0.7402], ["O", 0.7778, 0.7023, 0.4852], ["O", 0.8888, 0.8838, 0.4514], ["O", 0.6151, 0.9932, 0.6539], ["O", 0.6117, 0.1136, 0.4528], ["Hf", 0.1678, 0.8121, 0.8791], ["O", 0.8048, 0.2656, 0.7946], ["O", 0.2791, 0.6395, 0.5728], ["O", 0.3576, 0.1019, 0.6234], ["O", 0.8357, 0.8667, 0.7037], ["O", 0.0869, 0.1103, 0.5916], ["O", 0.2172, 0.6564, 0.9007], ["O", 0.6086, 0.0704, 0.748], ["Ga", 0.2104, 0.7586, 0.6694], ["O", 0.1146, 0.8448, 0.577], ["Ga", 0.4273, 0.9376, 0.9263], ["O", 0.5654, 0.8075, 0.9431], ["O", 0.5313, 0.655, 0.8292], ["O", 0.5047, 0.7898, 0.5295], ["Ga", 0.4999, 0.699, 0.6846], ["O", 0.5924, 0.3516, 0.5561], ["O", 0.3633, 0.4283, 0.8006], ["O", 0.4523, 0.2526, 0.7099], ["O", 0.7624, 0.5543, 0.5542], ["O", 0.0116, 0.6553, 0.5474], ["O", 0.3898, 0.411, 0.6309], ["O", 0.3527, 0.8471, 0.8831], ["Ga", 0.2415, 0.0453, 0.4856], ["Hf", 0.699, 0.1848, 0.5455], ["Ga", 0.9934, 0.7375, 0.5999], ["O", 0.6268, 0.1206, 0.9875], ["O", 0.0952, 0.0451, 0.7284], ["Hf", 0.6132, 0.1642, 0.6911], ["O", 0.6975, 0.3359, 0.7038], ["O", 0.6393, 0.6592, 0.9908], ["O", 0.7927, 0.5465, 0.949], ["O", 0.24, 0.4342, 0.9608], ["Hf", 0.0404, 0.0302, 0.7921], ["O", 0.6904, 0.4655, 0.6351], ["O", 0.9623, 0.1096, 0.9387], ["O", 0.5465, 0.5346, 0.4822], ["Ga", 0.1073, 0.25, 0.6257], ["O", 0.7317, 0.9535, 0.8153], ["O", 0.8795, 0.4892, 0.8146], ["O", 0.0834, 0.0093, 0.4768], ["O", 0.2793, 0.3796, 0.886], ["O", 0.7871, 0.1474, 0.685], ["O", 0.6215, 0.4853, 0.781], ["O", 0.3952, 0.8721, 0.983], ["Ga", 0.8604, 0.7383, 0.7427], ["Ga", 0.0112, 0.5466, 0.8439], ["Ga", 0.8651, 0.415, 0.9161], ["Ga", 0.4239, 0.7851, 0.834], ["Hf", 0.2663, 0.2423, 0.9353], ["O", 0.3793, 0.3837, 0.4513], ["O", 0.3983, 0.876, 0.602], ["Hf", 0.2267, 0.9842, 0.5953], ["O", 0.9616, 0.0063, 0.8509], ["O", 0.2496, 0.2071, 0.4793], ["O", 0.8865, 0.0717, 0.7577], ["Hf", 0.2353, 0.5203, 0.6275], ["O", 0.3753, 0.174, 0.8145], ["O", 0.6287, 0.7345, 0.6485], ["O", 0.0521, 0.2088, 0.8143], ["Ga", 0.9263, 0.9425, 0.9413], ["Ga", 0.4611, 0.944, 0.5241], ["Ga", 0.3804, 0.2506, 0.6535], ["O", 0.1088, 0.4394, 0.8156], ["Ga", 0.5066, 0.9358, 0.7546], ["Ga", 0.0027, 0.1552, 0.8773], ["O", 0.9992, 0.3748, 0.7348]]}, "structure_after_r2scan": {"lattice_angstrom": [[10.99, 0.0, 0.0], [0.0, 10.99, 0.0], [0.0, 0.0, 31.542]], "sites_fractional": [["Si", 0.9906, 0.9773, 0.4343], ["Si", 0.2801, 0.2739, 0.4335], ["Si", 0.0076, 0.5187, 0.4339], ["Si", 0.2167, 0.7214, 0.4391], ["Si", 0.5031, 0.0241, 0.4288], ["Si", 0.7171, 0.2155, 0.4403], ["Si", 0.4809, 0.4808, 0.4368], ["Si", 0.7899, 0.7692, 0.4381], ["Ge", 0.1193, 0.3699, 0.3951], ["Si", 0.3774, 0.1379, 0.3859], ["Ge", 0.1256, 0.8668, 0.391], ["Si", 0.3744, 0.6281, 0.3967], ["Ge", 0.6258, 0.3706, 0.3955], ["Si", 0.8747, 0.1254, 0.397], ["Ge", 0.6231, 0.8653, 0.3981], ["Si", 0.8793, 0.6317, 0.3895], ["Si", 0.9957, 0.2466, 0.35], ["Ge", 0.2507, 0.0004, 0.3478], ["Si", 0.0009, 0.7493, 0.3457], ["Ge", 0.2493, 0.5012, 0.3503], ["Si", 0.5062, 0.2563, 0.3459], ["Ge", 0.7491, 0.9983, 0.351], ["Si", 0.498, 0.7478, 0.3506], ["Ge", 0.7504, 0.5001, 0.3494], ["Si", 0.1236, 0.1264, 0.3049], ["Si", 0.3764, 0.3736, 0.3049], ["Si", 0.1236, 0.6264, 0.3049], ["Si", 0.3764, 0.8736, 0.3049], ["Si", 0.6236, 0.1264, 0.3049], ["Si", 0.8764, 0.3736, 0.3049], ["Si", 0.6236, 0.6264, 0.3049], ["Si", 0.8764, 0.8736, 0.3049], ["Si", 0.9986, 0.0014, 0.2623], ["Si", 0.2514, 0.2486, 0.2623], ["Si", 0.9986, 0.5014, 0.2623], ["Si", 0.2514, 0.7486, 0.2623], ["Si", 0.4986, 0.0014, 0.2623], ["Si", 0.7514, 0.2486, 0.2623], ["Si", 0.4986, 0.5014, 0.2623], ["Si", 0.7514, 0.7486, 0.2623], ["Ge", 0.1236, 0.3736, 0.2187], ["Si", 0.3764, 0.1264, 0.2187], ["Ge", 0.1236, 0.8736, 0.2187], ["Si", 0.3764, 0.6264, 0.2187], ["Ge", 0.6236, 0.3736, 0.2187], ["Si", 0.8764, 0.1264, 0.2187], ["Ge", 0.6236, 0.8736, 0.2187], ["Si", 0.8764, 0.6264, 0.2187], ["Si", 0.9986, 0.2486, 0.1742], ["Ge", 0.2514, 0.0014, 0.1742], ["Si", 0.9986, 0.7486, 0.1742], ["Ge", 0.2514, 0.5014, 0.1742], ["Si", 0.4986, 0.2486, 0.1742], ["Ge", 0.7514, 0.0014, 0.1742], ["Si", 0.4986, 0.7486, 0.1742], ["Ge", 0.7514, 0.5014, 0.1742], ["Si", 0.1236, 0.1264, 0.1307], ["Si", 0.3764, 0.3736, 0.1307], ["Si", 0.1236, 0.6264, 0.1307], ["Si", 0.3764, 0.8736, 0.1307], ["Si", 0.6236, 0.1264, 0.1307], ["Si", 0.8764, 0.3736, 0.1307], ["Si", 0.6236, 0.6264, 0.1307], ["Si", 0.8764, 0.8736, 0.1307], ["Si", 0.0003, 0.0027, 0.0858], ["Si", 0.253, 0.2451, 0.0883], ["Si", 0.9958, 0.4974, 0.0917], ["Si", 0.2511, 0.7507, 0.0854], ["Si", 0.5018, 0.9981, 0.0902], ["Si", 0.752, 0.2548, 0.0854], ["Si", 0.4954, 0.5023, 0.0848], ["Si", 0.7474, 0.7531, 0.089], ["Ge", 0.1078, 0.3599, 0.0492], ["Si", 0.3844, 0.1223, 0.0472], ["Ge", 0.1149, 0.8692, 0.0395], ["Si", 0.3794, 0.6346, 0.0387], ["Ge", 0.6146, 0.3678, 0.0392], ["Si", 0.8926, 0.1433, 0.0429], ["Ge", 0.6255, 0.8803, 0.0446], ["Si", 0.8731, 0.621, 0.0511], ["Si", 0.9736, 0.2098, 0.9762], ["Ge", 0.2765, 0.9835, 0.0022], ["Si", 0.9987, 0.7142, 0.0031], ["Ge", 0.2126, 0.5136, 0.0078], ["Si", 0.5166, 0.2122, 0.9973], ["Ge", 0.7487, 0.0164, 0.0002], ["Si", 0.5131, 0.7662, 0.9935], ["Ge", 0.7334, 0.5247, 0.003], ["O", 0.5474, 0.0512, 0.554], ["Ga", 0.7394, 0.8518, 0.6492], ["Ga", 0.1742, 0.4999, 0.9109], ["O", 0.1205, 0.2322, 0.9754], ["Ga", 0.8701, 0.5939, 0.5123], ["Ga", 0.7268, 0.0975, 0.7864], ["Ga", 0.1481, 0.3401, 0.7132], ["O", 0.2018, 0.7959, 0.7234], ["O", 0.3577, 0.0199, 0.7325], ["O", 0.2042, 0.232, 0.6698], ["O", 0.8929, 0.3281, 0.9656], ["O", 0.4287, 0.259, 0.9599], ["Hf", 0.8086, 0.3163, 0.6518], ["O", 0.2945, 0.6892, 0.7987], ["O", 0.9526, 0.8488, 0.7789], ["O", 0.7994, 0.228, 0.594], ["Ga", 0.4919, 0.0082, 0.6092], ["O", 0.7817, 0.5816, 0.7184], ["Hf", 0.7325, 0.7269, 0.9345], ["O", 0.1889, 0.9125, 0.6541], ["O", 0.7096, 0.427, 0.8746], ["Hf", 0.4302, 0.5567, 0.7789], ["Ga", 0.4822, 0.0751, 0.8416], ["Ga", 0.5404, 0.3854, 0.6081], ["O", 0.8139, 0.0489, 0.5425], ["O", 0.1621, 0.1761, 0.8818], ["Ga", 0.9012, 0.0777, 0.5897], ["Ga", 0.6986, 0.6093, 0.6068], ["Ga", 0.358, 0.1822, 0.7541], ["Hf", 0.1192, 0.7438, 0.7781], ["O", 0.9206, 0.4514, 0.6564], ["O", 0.0912, 0.6582, 0.6365], ["O", 0.1609, 0.8987, 0.8109], ["O", 0.495, 0.5448, 0.7144], ["O", 0.8958, 0.7654, 0.9692], ["O", 0.1176, 0.6128, 0.4477], ["Ga", 0.9417, 0.5178, 0.7081], ["O", 0.8241, 0.7295, 0.6129], ["O", 0.9339, 0.4809, 0.4761], ["O", 0.0987, 0.6178, 0.9846], ["O", 0.533, 0.5814, 0.5798], ["O", 0.5462, 0.2245, 0.6326], ["Ga", 0.9485, 0.3378, 0.7912], ["Hf", 0.2202, 0.298, 0.8271], ["O", 0.0647, 0.88, 0.9227], ["O", 0.1304, 0.3841, 0.5993], ["O", 0.3452, 0.669, 0.6529], ["O", 0.4763, 0.0611, 0.8975], ["O", 0.8752, 0.9641, 0.6324], ["Ga", 0.6494, 0.478, 0.7244], ["O", 0.2802, 0.0475, 0.9498], ["O", 0.7653, 0.7122, 0.7948], ["O", 0.4061, 0.9868, 0.4672], ["Hf", 0.9135, 0.0371, 0.693], ["Hf", 0.6989, 0.5653, 0.8276], ["Ga", 0.1599, 0.7148, 0.5352], ["O", 0.9663, 0.1982, 0.6578], ["O", 0.2116, 0.2582, 0.7578], ["O", 0.0024, 0.4865, 0.8989], ["O", 0.8734, 0.2613, 0.8794], ["O", 0.2891, 0.9966, 0.5357], ["O", 0.6183, 0.1671, 0.8298], ["O", 0.492, 0.7802, 0.7318], ["Ga", 0.2211, 0.9617, 0.7088], ["Ga", 0.7298, 0.2798, 0.8477], ["Ga", 0.6021, 0.5003, 0.5309], ["O", 0.7483, 0.6826, 0.8743], ["Hf", 0.8335, 0.8409, 0.8396], ["O", 0.0257, 0.707, 0.8387], ["O", 0.1859, 0.4822, 0.6867], ["O", 0.2315, 0.7751, 0.4874], ["O", 0.7441, 0.2564, 0.4888], ["Ga", 0.4225, 0.7137, 0.5729], ["O", 0.467, 0.9237, 0.8114], ["O", 0.803, 0.8796, 0.9046], ["O", 0.9994, 0.6503, 0.7384], ["O", 0.7734, 0.6991, 0.4823], ["O", 0.883, 0.8825, 0.4477], ["O", 0.6038, 0.9835, 0.652], ["O", 0.6088, 0.1119, 0.4501], ["Hf", 0.1524, 0.8112, 0.8771], ["O", 0.7967, 0.2601, 0.794], ["O", 0.271, 0.6309, 0.5693], ["O", 0.3472, 0.0957, 0.6212], ["O", 0.8212, 0.8594, 0.7018], ["O", 0.0756, 0.1029, 0.5901], ["O", 0.2015, 0.6505, 0.8943], ["O", 0.598, 0.0612, 0.7467], ["Ga", 0.2022, 0.746, 0.6671], ["O", 0.1057, 0.8383, 0.5746], ["Ga", 0.4144, 0.9349, 0.9257], ["O", 0.5584, 0.8044, 0.9425], ["O", 0.5159, 0.6482, 0.8285], ["O", 0.4902, 0.7823, 0.5261], ["Ga", 0.4897, 0.6898, 0.6831], ["O", 0.5828, 0.3431, 0.553], ["O", 0.3459, 0.4204, 0.7991], ["O", 0.4379, 0.2418, 0.7076], ["O", 0.754, 0.5476, 0.5511], ["O", 0.0027, 0.6499, 0.5443], ["O", 0.3799, 0.398, 0.6261], ["O", 0.3371, 0.8457, 0.8816], ["Ga", 0.2333, 0.0445, 0.4841], ["Hf", 0.6906, 0.1777, 0.5428], ["Ga", 0.9848, 0.7284, 0.5974], ["O", 0.6265, 0.1218, 0.9828], ["O", 0.0808, 0.0312, 0.7255], ["Hf", 0.599, 0.1533, 0.6898], ["O", 0.6814, 0.3288, 0.7022], ["O", 0.6331, 0.6558, 0.9896], ["O", 0.7817, 0.5402, 0.9477], ["O", 0.2418, 0.4353, 0.9591], ["Hf", 0.0263, 0.0235, 0.7896], ["O", 0.6804, 0.4545, 0.631], ["O", 0.9578, 0.1045, 0.9381], ["O", 0.5429, 0.5294, 0.4796], ["Ga", 0.0944, 0.2433, 0.6245], ["O", 0.7245, 0.9525, 0.816], ["O", 0.8668, 0.4886, 0.8125], ["O", 0.0758, 0.0095, 0.4746], ["O", 0.2635, 0.3746, 0.8844], ["O", 0.7728, 0.142, 0.6825], ["O", 0.6046, 0.4749, 0.7822], ["O", 0.3877, 0.8683, 0.9816], ["Ga", 0.8436, 0.7378, 0.7435], ["Ga", 0.9983, 0.5415, 0.8438], ["Ga", 0.8539, 0.408, 0.9155], ["Ga", 0.409, 0.7783, 0.8337], ["Hf", 0.2604, 0.2408, 0.9346], ["O", 0.3742, 0.3815, 0.4476], ["O", 0.3902, 0.8712, 0.5982], ["Hf", 0.216, 0.9779, 0.5937], ["O", 0.9575, 0.9949, 0.8498], ["O", 0.2438, 0.2051, 0.4765], ["O", 0.8723, 0.0658, 0.7554], ["Hf", 0.2264, 0.5107, 0.6253], ["O", 0.3624, 0.1659, 0.8126], ["O", 0.619, 0.7233, 0.6465], ["O", 0.0429, 0.1987, 0.8126], ["Ga", 0.9159, 0.9365, 0.9434], ["Ga", 0.449, 0.9378, 0.523], ["Ga", 0.3667, 0.2428, 0.6519], ["O", 0.0924, 0.4299, 0.8152], ["Ga", 0.4933, 0.9285, 0.7537], ["Ga", 0.9961, 0.1433, 0.878], ["O", 0.9896, 0.3709, 0.7346]]}, "definitions": "The barrier for holes is the channel's valence edge less the insulator's, and that for electrons is the insulator's conduction edge less the channel's. By our own rule, the glass's valence edge passes over one filled level for every 20 anions, which in oxides usually puts it 0.2 to 0.7 eV under the highest, and with nitrogen can put it further. Its conduction edge passes over up to as many empty levels that are spread over fewer than ten atoms.", "run_times": ["r²SCAN and HSE06 on the channel's crystal in our DFT code (8 atoms): 120 s on 16 vCPUs (Intel Xeon).", "melt, quench and vibrations of the glass with PET-MAD, 6 runs (114 atoms): 2,426 to 3,129 s each on 4 vCPUs (AMD EPYC).", "r²SCAN relaxation of the glass in our DFT code, 6 runs (114 atoms): 169 to 341 s each on 16 vCPUs (AMD EPYC, Intel Xeon).", "levels of the glass in our DFT code, once with HSE06 and twice with dielectric-dependent PBE0, 6 runs (114 atoms): 512 to 925 s each on 16 vCPUs (AMD EPYC, Intel Xeon).", "melt and quench of the insulator on the channel with PET-MAD, 10 runs (234 atoms): 522 to 1,609 s each on 16 vCPUs (AMD EPYC, Intel Xeon).", "r²SCAN relaxation of the stack in our DFT code, 10 runs (234 atoms): 173 to 796 s each on 16 vCPUs (AMD EPYC, Intel Xeon)."]}